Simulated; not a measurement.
{"formula": "C13H9N2O3ReS", "space_group": "P-1", "property": "band gap", "method": {"name": "HSE06, without phonons or spin–orbit coupling, but for the values that name the coupling", "program": "dft", "known_error": ""}, "notes": ["HSE06's band edges were sought on its k-mesh, at points where the ground state's bands lie at or near their edges, and where its own levels pointed to a narrower gap. So a place that symmetry doesn't fix is usually taken from those bands, and is only rough.", "The change that spin–orbit coupling makes to the gap is from HSE06 made self-consistent with it.", "Coordinates of k are in the reciprocal axes of the conventional cell."], "values": {"band_gap_eV": 2.46, "gap_type": "indirect, but nearly direct", "valence_top_at": "near k = (−0.29, 0.3, 0.11)", "conduction_bottom_at": "zone-boundary point k = (0.5, 0, −0.5)", "least_direct_gap_eV": 2.48, "least_direct_gap_at": "zone-boundary point k = (0.5, 0, −0.5)", "band_gap_with_spin_orbit_eV": 2.45, "least_direct_gap_with_spin_orbit_eV": 2.46}, "structure": {"cell": {"a": 7.988, "b": 8.401, "c": 10.402, "alpha": 100.79, "beta": 103.12, "gamma": 95.27}, "sites": [["N", "2i", 0.0167, 0.1593, 0.2941], ["N", "2i", 0.0726, 0.5937, 0.8163], ["H", "2i", 0.0569, 0.0598, 0.6587], ["H", "2i", 0.0709, 0.2373, 0.9176], ["H", "2i", 0.0783, 0.6206, 0.5219], ["H", "2i", 0.2356, 0.9161, 0.4723], ["H", "2i", 0.2498, 0.7765, 0.183], ["H", "2i", 0.2673, 0.48, 0.9133], ["H", "2i", 0.3545, 0.5501, 0.2841], ["H", "2i", 0.4188, 0.3715, 0.3859], ["H", "2i", 0.4814, 0.142, 0.4954], ["Re", "2i", 0.2423, 0.809, 0.8093], ["C", "2i", 0.0183, 0.3338, 0.872], ["C", "2i", 0.0518, 0.0332, 0.353], ["C", "2i", 0.0989, 0.4142, 0.2404], ["C", "2i", 0.1292, 0.4693, 0.8702], ["C", "2i", 0.1477, 0.279, 0.3045], ["C", "2i", 0.1586, 0.6733, 0.183], ["C", "2i", 0.2162, 0.021, 0.4259], ["C", "2i", 0.2175, 0.5463, 0.2399], ["C", "2i", 0.2187, 0.9321, 0.977], ["C", "2i", 0.3158, 0.2738, 0.3762], ["C", "2i", 0.3506, 0.1443, 0.438], ["C", "2i", 0.3694, 0.9976, 0.7806], ["C", "2i", 0.4537, 0.741, 0.8946], ["O", "2i", 0.2014, 0.0091, 0.077], ["O", "2i", 0.4231, 0.3087, 0.0546], ["O", "2i", 0.4427, 0.1121, 0.7601], ["S", "2i", 0.2493, 0.6468, 0.583]], "relaxed_in": "r²SCAN+rVV10", "starting_structure": "a measured one from the Crystallography Open Database"}, "ground_state": {"method": "r²SCAN+rVV10", "program": "dft", "energy_above_hull_meV_per_atom": 221, "band_gap_eV": 1.76, "band_gap_with_spin_orbit_eV": 1.75, "magnetic_order": "none"}, "notes_on_the_results": {"notes": ["The remaining notes are on the crystal's structure and ground state.", "Its volume ends 7% smaller than in the measured structure from which it began. The calculation leaves out thermal and zero-point expansion."]}, "run_times": {"this_property": ["HSE06 single point with band energies (58 atoms, 18 k-points, bands at 8 k-points): 51 s on 32 vCPUs (Intel Xeon).", "HSE06 single point with band energies (58 atoms, 6 k-points, bands at 2 k-points): 33 s on 16 vCPUs (Intel Xeon).", "HSE06+SOC single point with band energies (58 atoms, 6 k-points, bands at 2 k-points): 2.6 min on 32 vCPUs (Intel Xeon).", "Together these used 2.0 vCPU-hours."]}}